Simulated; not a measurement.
{"formula": "Pd3Zn5", "space_group": "Cmmm", "property": "surface energy and work function", "of": {"face": "(0 0 1)", "terminations": ["Pd2Zn2, with PdZn3 at 2.00 Å beneath it as cut", "PdZn3, with Pd2Zn2 at 2.00 Å beneath it as cut"]}, "method": {"name": "r²SCAN on a slab", "program": "dft", "known_error": "In our r²SCAN tests, work functions were 0.2 eV too low on average and up to 0.7 (37 faces of 16 crystals), and five elements' mean surface energies within 21% of measurement; compounds' are untested."}, "notes": ["The surface stress is rough: in our test on one face of a metal, it went from 0.8 to 1.9 N/m with the mesh and the thickness.", "The cut breaks 28.6 Pd–Zn (2.57 to 2.76 Å), 21.5 Zn–Zn (2.74 to 2.90 Å) and 7.2 Pd–Pd (2.90 Å) bonds per nm², for the two new faces together.", "The slab's two sides differ, so its energy and stress are their means, and any pair of numbers is in the order of the terminations.", "The slab is bare and stoichiometric. A learned potential (PET-OMat) chose its cut and starting positions, from which r²SCAN relaxed it, with its middle held. A reconstruction may have been missed, and no other thickness was tried."], "caution": "The crystal's structure or ground state is in some doubt; see the notes after the results.", "structure": {"cell": {"a": 7.423, "b": 7.535, "c": 4.006}, "sites": [["Pd", "2a", 0, 0, 0], ["Pd", "4h", 0.2833, 0, 0.5], ["Zn", "2b", 0.5, 0, 0], ["Zn", "4e", 0.25, 0.25, 0], ["Zn", "4j", 0, 0.2211, 0.5]], "relaxed_in": "r²SCAN", "starting_structure": "a calculated one from the Alexandria database", "slab": {"atoms": 24, "thickness_A": 12.0, "surface_cell": {"a": 5.29, "b": 5.29, "gamma": 90.9}}}, "values": {"mean_surface_energy_J_per_m2": 1.39, "work_function_eV": [4.47, 4.59], "mean_tensile_surface_stress_averaged_over_directions_N_per_m": 1.9, "outer_atoms_move_out_from_slab_middle_A": [{"Pd": -0.13, "Zn": 0.05}, {"Pd": -0.02, "Zn": 0.01}]}, "ground_state": {"method": "r²SCAN", "program": "dft", "energy_above_hull_meV_per_atom": 18, "magnetic_order": "none"}, "notes_on_the_results": {"notes": ["The remaining notes are on the crystal's structure and ground state.", "Learned potentials relaxed some other structures of this formula and put them higher, and DFT didn't calculate them, so one may still be lower."]}, "run_times": {"this_property": ["The learned potential PET-OMat, first guess at the structure, which DFT may not use (8 atoms): 11 s on 4 vCPUs (AMD EPYC).", "The learned potential PET-OMat, screening and relaxations of candidate slabs, 3 runs (at most 112 atoms): from 24 s (1 face) to 4.4 min (12 faces) on 16 vCPUs (AMD EPYC), summing to 5.9 min.", "r²SCAN relaxation in a fixed cell, 4 runs (cell with vacuum): from 33 s (40 atoms, 28 k-points, 4 steps) to 66 s (48 atoms, 35 k-points, 5 steps) on 16 vCPUs (AMD EPYC), summing to 2.9 min.", "r²SCAN single point, 8 runs: from 14 s (8 atoms, 2,057 k-points) to 1.8 min (40 atoms, 66 k-points, cell with vacuum) on 16 vCPUs, summing to 6.4 min.", "Together these used 4.1 vCPU-hours.", "These runs were for 4 cuts of its faces together."]}}